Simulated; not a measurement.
{"subject": "Diffusion of one H adatom on bare AlN(10-10)", "series": ["Adatoms on bare AlN(10-10), in which the adatom changes", "H adatoms on bare faces of compounds and semiconductors, in which the substrate changes"], "substrate": "The cell has Al₄₈N₄₈ and one adatom, in 10.56 × 9.95 Å at 118°, and is 24.4 Å high. The slab was cut from the bulk crystal, with 4 bilayers and a bare, relaxed back. The lowest 2 are held. Its lattice constants are r²SCAN+rVV10's. The clean slab was relaxed in each semilocal method, also from one random shake, which found nothing lower by over 0.02 eV.", "method": {"r²SCAN+rVV10": "Plane-wave PAW in the DFT code, with a cutoff of 510 eV (the middle of a smooth one), 2 × 2 k-points centred on Γ, Gaussian smearing of 0.01 eV extrapolated to zero, and a dipole correction. Spin is collinear, with a free moment. Each site and saddle is converged to 0.03 eV/Å on DFT's own forces, and each saddle's DFT curvature along its path is negative or nearly zero, unless a doubt says otherwise. Forces had an SCF tolerance of 1e-6 eV an atom, which is looser than the default. Each energy had the default, and the program's search for lower electronic states.", "rev-vdW-DF2": "Converged in the same way in the same cell, with a cutoff of 510 eV. r²SCAN+rVV10's points didn't give its barriers, so it had a search of its own, from those paths.", "PBEsol": "Converged in the same way in the same cell, with a cutoff of 510 eV. r²SCAN+rVV10's points didn't give its barriers, so it had a search of its own, from those paths.", "HSE06+D3(BJ)": "Single points on r²SCAN+rVV10's structures, at 510 eV, with the search for lower electronic states. D3 has its published weights, under which its coefficients can jump along a path, so the barriers are HSE06's without it. Only each route's highest saddle was repeated.", "search": "The learned potential PET-MAD-S v1.6.0, corrected to this case's 65 r²SCAN+rVV10 points, proposed the structures. From 14 unlike places it found 3 sites and traced 4 paths between sites. Exchange with the surface's atoms isn't covered. Every energy here is DFT's, but which sites a saddle joins, and the stability of each point in other directions, rest on that corrected potential. Routes that stop at a minimum beneath the surface weren't sought.", "left_out": "The energies have no zero-point or thermal part, and no spin–orbit coupling. The cell is neutral, and the surface has no defects but those named."}, "known_errors": ["Against 87 measured barriers on flat faces, mostly of metals, r²SCAN+rVV10's median error is 26% (0.08 eV), more often too high than too low, which misses our mark of 20%. Between cases that share an adatom or a substrate and differ by over 0.1 eV, it has the right order in 169 of 186 pairs, with a mean error of 47% of the mean difference. The measurements have errors too, and those of different laboratories sometimes differ severalfold. Only 9 of them aren't on metals (Ge(001), Si(001), TiO2(110), graphene), and there the median error is 31% (0.09 eV), or 26% in PBEsol.", "Against 26 measured adsorption energies of metal atoms, nearly all on metals, r²SCAN+rVV10's median error is 26% (0.53 eV; always guessing the measured median gives 15%), and it binds too strongly in 21. That misses our mark of 10%.", "A harder search from other starts, begun on another potential, was made for 19 random cases of this sort (4 slower ones, on the less symmetric faces above all, had not ended, and may do worse). It changed 1 of 18 barriers by over 0.03 eV (+0.12 eV), and 3 more had a value in only one of the searches. Rearranged structures are only met by chance, and it met one over 0.1 eV below the usual search's lowest in 4 of those cases. In one its lowest site was 0.1 eV (3%) lower.", "Thicker or wider slabs of this sort weren't tried with an adatom."], "meanings": "An adsorption energy is from the clean slab and the free atom, and is negative where the atom binds. A barrier for hopping is the highest saddle on the lowest route that was found from the adatom's lowest site to a copy of it, less that site's energy. A structure counts as rearranged, and not as a site, if an atom of the slab has left its place, or if the adatom lies over 2 Å below where it would touch the slab from above (by covalent radii).", "energies_eV": {"barrier for hopping, in the easiest direction": {"r²SCAN+rVV10": 1.582, "rev-vdW-DF2": 1.533, "PBEsol": 1.547, "HSE06": 1.736}, "barrier for hopping, in any other direction": {"r²SCAN+rVV10": 1.843, "rev-vdW-DF2": 1.644, "PBEsol": 1.762, "HSE06": 2.132}, "adsorption energy": {"r²SCAN+rVV10": -2.562, "rev-vdW-DF2": -2.56, "PBEsol": -2.533, "HSE06+D3(BJ)": -2.504}}, "agreement_between_methods": ["The barrier for hopping spans 0.203 eV among these 4 methods, or 13% of their mean size.", "The adsorption energy spans 0.058 eV among these 4 methods, or 2% of their mean size.", "They agree on the sign of each energy that more than one of them gives."], "rates_per_second": {"about": "At 25, 100, 250 and 400 °C, for crossing one copy of that saddle from the site that its barrier counts from, by transition-state theory with no tunnelling or recrossing. Every method takes r²SCAN+rVV10's prefactors, which treat the adatom alone, on a held slab, as a quantum harmonic oscillator. The prefactors haven't been checked against measurements, and an error of 0.1 eV in a barrier changes a rate 49-fold at 25 °C and 5.6-fold at 400 °C.", "hopping, in the easiest direction": {"prefactor": "1.6e16, 4.1e15, 9.6e14, 4.5e14 (from vibrations of 24.5, 25.6 and 99.9 THz at the site, and 20.0 and 32.7 THz across the saddle)", "r²SCAN+rVV10": "2.9e-11, 1.8e-6, 5.5e-1, 6.5e2", "rev-vdW-DF2": "1.9e-10, 8.1e-6, 1.6e0, 1.5e3", "PBEsol": "1.1e-10, 5.3e-6, 1.2e0, 1.2e3", "HSE06": "7.2e-14, 1.5e-8, 1.8e-2, 4.6e1", "fastest_over_slowest": "2.7e3, 5.5e2, 90, 33"}, "hopping, in any other direction": {"prefactor": "1.6e16, 4.1e15, 9.6e14, 4.5e14 (assumed to be that for hopping in the easiest direction, so these rates may be tenfold off or more)", "r²SCAN+rVV10": "1.1e-15, 5.3e-10, 1.7e-3, 7.2e0", "rev-vdW-DF2": "2.6e-12, 2.6e-7, 1.4e-1, 2.2e2", "PBEsol": "2.6e-14, 6.6e-9, 1.0e-2, 2.9e1", "HSE06": "1.4e-20, 6.6e-14, 2.8e-6, 5.0e-2", "fastest_over_slowest": "1.8e8, 3.9e6, 5.0e4, 4.5e3"}}, "routes_in_r²SCAN+rVV10": {"barrier for hopping, in the easiest direction": "The route runs across [1-210]. On the corrected potential the route has 2 moves, of 2.7 and 2.5 Å, and advances by (-2.3, 4.4) Å.", "barrier for hopping, in any other direction": "The route runs along [1-210]. On the corrected potential the route has 3 moves, of 2.5, 3.1 and 2.5 Å, and advances by (-2.7, -1.5) Å."}, "sites_and_saddles_in_r²SCAN+rVV10": {"lowest site": {"nearest_neighbours_A": "1 N at 1.02", "height_over_the_clean_slab's_outermost_atom_A": 0.99, "most_displaced_atom_of_the_slab": "Al, by 0.39 Å", "adatom's_Bader_charge_e": 0.35, "adatom's_Hirshfeld_moment_muB": 0.02, "cell's_moment_muB": 1.0, "highest_filled_and_lowest_empty_level_at_the_sampled_k_points_from_the_vacuum_eV": {"r²SCAN+rVV10": [-3.85, -2.87], "HSE06+D3(BJ)": [-4.02, -2.64]}, "atoms_around_the_adatom_A": "H 0.00 0.00 0.00; N 0.14 -0.26 -0.98; Al 1.05 -1.96 -0.85; Al 1.26 1.01 -1.80; Al -1.54 -0.49 -1.80; Al -1.40 2.62 -1.23; N 0.33 2.66 -1.83; N -2.40 1.20 -1.83; N 2.87 1.21 -0.98; N -2.60 -1.71 -0.98; N 2.65 -1.70 -1.84; N -0.06 -3.15 -1.84; Al 3.68 -0.35 -1.16; Al -1.75 -3.26 -1.16; N 1.48 0.49 -3.63; N -1.23 -0.96 -3.63"}, "saddle of the hop in the easiest direction": {"energy_over_the_lowest_site_eV": 1.582, "nearest_neighbours_A": "1 Al at 1.84", "height_over_the_clean_slab's_outermost_atom_A": 1.08, "most_displaced_atom_of_the_slab": "Al, by 0.21 Å", "adatom's_Bader_charge_e": -0.38, "adatom's_Hirshfeld_moment_muB": 0.27, "cell's_moment_muB": 1.0, "highest_filled_and_lowest_empty_level_at_the_sampled_k_points_from_the_vacuum_eV": {"r²SCAN+rVV10": [-5.62, -4.39], "HSE06+D3(BJ)": [-6.06, -4.11]}, "adatom's_rough_share_of_the_motion_along_the_path": 0.92, "atoms_around_the_adatom_A": "H 0.00 0.00 0.00; Al -0.69 1.30 -1.10; N 0.75 -1.41 -1.11; N 0.98 1.50 -1.95; N -1.79 0.02 -1.95; Al -0.93 -1.64 -1.87; Al 1.88 -0.14 -1.87; N -1.54 2.89 -1.07; Al 1.60 -2.99 -1.25; N 3.51 0.02 -1.08; N -1.96 -2.91 -1.08; Al 1.98 2.87 -1.28; Al -3.49 -0.05 -1.28"}, "saddle of the hop in another direction": {"energy_over_the_lowest_site_eV": 1.843, "nearest_neighbours_A": "2 Al at 1.96", "height_over_the_clean_slab's_outermost_atom_A": 1.31, "most_displaced_atom_of_the_slab": "Al, by 0.23 Å", "adatom's_Bader_charge_e": -0.68, "adatom's_Hirshfeld_moment_muB": 0.1, "cell's_moment_muB": 1.0, "highest_filled_and_lowest_empty_level_at_the_sampled_k_points_from_the_vacuum_eV": {"r²SCAN+rVV10": [-5.64, -5.39], "HSE06+D3(BJ)": [-5.82, -5.2]}, "adatom's_rough_share_of_the_motion_along_the_path": 0.3, "atoms_around_the_adatom_A": "H 0.00 0.00 0.00; Al -1.27 -0.62 -1.35; Al 1.23 0.71 -1.35; N 0.30 -0.56 -2.32; N -2.24 0.91 -1.41; N 0.49 2.36 -1.41; Al 1.18 -2.21 -2.12; Al -1.17 2.20 -2.13; N 0.09 -3.44 -1.32; N 2.81 -1.99 -1.32; N -2.41 -1.95 -2.08; N 2.97 0.92 -2.08; Al -0.01 0.03 -4.04"}, "other site 1": {"energy_over_the_lowest_site_eV": 0.99, "nearest_neighbours_A": "1 Al at 1.60", "height_over_the_clean_slab's_outermost_atom_A": 1.69, "most_displaced_atom_of_the_slab": "Al, by 0.35 Å", "adatom's_Bader_charge_e": -0.74, "adatom's_Hirshfeld_moment_muB": 0.04, "cell's_moment_muB": 1.0, "highest_filled_and_lowest_empty_level_at_the_sampled_k_points_from_the_vacuum_eV": {"r²SCAN+rVV10": [-6.07, -4.95]}, "atoms_around_the_adatom_A": "H 0.00 0.00 0.00; Al -0.10 0.18 -1.58; N -0.97 1.82 -1.90; N 1.53 0.42 -2.53; N -1.20 -1.04 -2.53; N 1.33 -2.50 -1.73; Al 2.55 1.78 -1.88; Al -2.90 -1.13 -1.88; Al -0.32 -2.71 -2.46; Al 2.43 -1.24 -2.46; Al 0.14 3.17 -2.52; Al -2.71 1.64 -2.52; N 1.74 3.34 -1.68; N -3.74 0.41 -1.68"}}, "in_the_other_searches": {"rev-vdW-DF2": {"lowest site": {"nearest_neighbours_A": "1 N at 1.03", "size_of_the_adatom's_moment_muB": 0.02}, "saddle of the easiest hop": {"nearest_neighbours_A": "1 N at 1.61, 1 Al at 1.72", "size_of_the_adatom's_moment_muB": 0.22}}, "PBEsol": {"lowest site": {"nearest_neighbours_A": "1 N at 1.03", "size_of_the_adatom's_moment_muB": 0.02}, "saddle of the easiest hop": {"nearest_neighbours_A": "1 N at 1.69, 1 Al at 1.71", "size_of_the_adatom's_moment_muB": 0.24}}}, "clean_surface": {"band_edges_on_a_Γ_centred_2x2_mesh_from_the_vacuum_eV": {"r²SCAN+rVV10": [-5.83, -2.68], "HSE06+D3(BJ)": [-6.3, -2.43]}, "the_same_at_the_k_points_of_the_adatom's_runs,_which_can_miss_the_edges": {"r²SCAN+rVV10": [-5.83, -2.68], "HSE06+D3(BJ)": [-6.3, -2.43]}}, "free_atom": {"moment_muB": {"r²SCAN+rVV10": 1.0, "rev-vdW-DF2": 1.0, "PBEsol": 1.0, "HSE06+D3(BJ)": 1.0}}, "run_times": ["r²SCAN+rVV10 relaxation of a clean slab (96 atoms): 56 s on 16 vCPUs (AMD EPYC).", "search for sites and paths on the learned potential PET-MAD-S v1.6.0 (97 atoms): 250 s on 8 vCPUs (AMD EPYC).", "r²SCAN+rVV10 single points that steer the search in the DFT code, 8 runs (97 atoms): 65 to 115 s each on 16 vCPUs (AMD EPYC, Intel Xeon, Intel Xeon 6975P-C, Intel Xeon Platinum 8488C).", "search for sites and paths on the learned potential PET-MAD-S v1.6.0, corrected to the DFT points so far, 14 runs (97 atoms): 173 to 781 s each on 8 vCPUs (AMD EPYC, Intel Xeon).", "r²SCAN+rVV10 points that settle a minimum, and its search for lower states, in the DFT code, 2 runs (97 atoms): 349 to 515 s each on 16 vCPUs (Intel Xeon).", "r²SCAN+rVV10 points that settle a saddle, and its search for lower states, in the DFT code, 4 runs (97 atoms): 501 to 2,543 s each on 16 vCPUs (AMD EPYC, Intel Xeon, Intel Xeon Platinum 8488C).", "r²SCAN+rVV10 single point of a clean slab, with the search for lower states, in the DFT code (96 atoms): 42 s on 16 vCPUs (AMD EPYC).", "r²SCAN+rVV10 states of a free atom in the DFT code (1 atoms): 43 s on 8 vCPUs (AMD EPYC).", "r²SCAN+rVV10 single point of a clean slab, for its band edges, in the DFT code (96 atoms): 10 s on one H200.", "r²SCAN+rVV10 single points for the adatom's vibrations in the DFT code, 2 runs (97 atoms): 117 to 530 s each on 16 vCPUs (AMD EPYC, Intel Xeon).", "rev-vdW-DF2 relaxation of a clean slab, 2 runs (96 atoms): 24 to 69 s each on 16 vCPUs (AMD EPYC).", "rev-vdW-DF2 single point of a clean slab, with the search for lower states, in the DFT code (96 atoms): 47 s on 16 vCPUs (AMD EPYC).", "rev-vdW-DF2 states of a free atom in the DFT code (1 atoms): 23 s on 8 vCPUs (AMD EPYC).", "rev-vdW-DF2 points that settle a minimum, and its search for lower states, in the DFT code, 2 runs (97 atoms): 85 to 200 s each on 16 vCPUs (AMD EPYC).", "rev-vdW-DF2 points that settle a saddle, and its search for lower states, in the DFT code, 4 runs (97 atoms): 188 to 265 s each on 16 vCPUs (AMD EPYC 9755, Intel Xeon, Intel Xeon 6975P-C).", "rev-vdW-DF2 single points that steer the search in the DFT code, 6 runs (97 atoms): 40 to 133 s each on 16 vCPUs (AMD EPYC, AMD EPYC 9755, Intel Xeon).", "PBEsol relaxation of a clean slab, 2 runs (96 atoms): 17 to 50 s each on 16 vCPUs (AMD EPYC).", "PBEsol single point of a clean slab, with the search for lower states, in the DFT code (96 atoms): 44 s on 16 vCPUs (AMD EPYC).", "PBEsol states of a free atom in the DFT code (1 atoms): 8 s on 8 vCPUs (AMD EPYC).", "PBEsol points that settle a minimum, and its search for lower states, in the DFT code, 4 runs (97 atoms): 65 to 250 s each on 16 vCPUs (AMD EPYC, Intel Xeon, Intel Xeon Platinum 8488C).", "PBEsol points that settle a saddle, and its search for lower states, in the DFT code, 4 runs (97 atoms): 205 to 619 s each on 16 vCPUs (Intel Xeon, Intel Xeon 6975P-C, Intel Xeon Platinum 8488C).", "PBEsol single points that steer the search in the DFT code, 8 runs (97 atoms): 22 to 81 s each on 16 vCPUs (AMD EPYC, AMD EPYC 9755, Intel Xeon, Intel Xeon 6975P-C).", "HSE06+D3(BJ) single point of a clean slab, with the search for lower states, in the DFT code (96 atoms): 28 s on one H100.", "HSE06+D3(BJ) states of a free atom in the DFT code (1 atoms): 17 s on 8 vCPUs (AMD EPYC).", "HSE06+D3(BJ) single point of a clean slab, for its band edges, in the DFT code (96 atoms): 8 s on one H100.", "HSE06+D3(BJ) single points, with the search for lower states, in the DFT code (97 atoms): 65 s on one H100."]}